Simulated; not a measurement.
{"formula": "YSc4In15", "space_group": "P4/mmm", "property": "optical response and colour of a metal", "method": {"name": "r²SCAN", "program": "dft", "known_error": "In our tests on 21 metals, its reflectance near 633 nm missed the measured one by 4 percentage points in the median, but by 19 to 28 in copper, TiN and AuAl₂, and in an earlier test by 38 in VN."}, "notes": ["The spectrum is that of independent particles, without local fields or spin–orbit coupling. The free electrons' damping isn't calculated, but taken as 0.1 eV. The transitions between bands are smeared by 0.1 eV, and their lifetimes, which would smooth peaks and dips, are left out.", "A reflectance is a flat surface's at normal incidence, and the colour is that of its mirror reflection in daylight. They and ε are means over polarisations. The film is free-standing and has that mean ε, and the sunlight is AM1.5G. The sphere is far smaller than the wavelength, and a value for a range is a mean over photon energy.", "The lowest plasmon is taken as the first energy at which ε₁ rises through zero with an ε₂ under 2, or under 5 if that zero is sharp. The strongest peak of energy loss can lie far higher. Over 8 eV ε₁ often grazes zero, so the plasmon can be many eV wide, and another zero could have counted. Its energy hasn't been tested against measurement."], "structure": {"cell": {"a": 4.523, "c": 22.531}, "sites": [["Y", "1a", 0, 0, 0], ["Sc", "2g", 0, 0, 0.2036], ["Sc", "2g", 0, 0, 0.401], ["In", "1c", 0.5, 0.5, 0], ["In", "2e", 0, 0.5, 0.5], ["In", "2h", 0.5, 0.5, 0.2029], ["In", "2h", 0.5, 0.5, 0.4012], ["In", "4i", 0, 0.5, 0.1048], ["In", "4i", 0, 0.5, 0.3022]], "relaxed_in": "r²SCAN", "starting_structure": "a guess, made by putting other elements into another crystal's structure, and relaxing or resizing it with learned potentials"}, "values": {"unscreened_plasma_energy_of_free_electrons_eV": 5.68, "polarisation_of_plasmon_and_onset": "none, as they are those of the mean ε", "lowest_plasmon_eV": 12.19, "interband_onset_eV": null, "reflectance_percent": {"450 nm": 61, "550 nm": 71, "633 nm": 72, "650 nm": 71}, "permittivity_at_633_nm": {"ε1": -17, "ε2": 29}, "interband_ε2": {"0.5 eV": 39, "0.75 eV": 20, "1 eV": 41, "1.25 eV": 44, "1.5 eV": 40, "2 eV": 27, "3 eV": 13, "5 eV": 7.1}, "plasmonic_quality_−ε1/ε2_at_633_nm": 0.59, "colour_CIELAB": {"L*": 87, "a*": -1, "b*": 7, "C*": 7}, "sunlight_absorbed_by_an_opaque_piece_percent": 31, "daylight_through_a_10_nm_film_percent": 18, "width_of_hyperbolic_range_eV": 0.0, "absorption_of_a_small_sphere_in_water_um2_per_um3": {"400 to 700 nm": 14, "700 to 1350 nm": 3.4}, "mean_interband_ε2_from_800_to_2500_nm": 35}, "ground_state": {"method": "r²SCAN", "program": "dft", "energy_above_hull_meV_per_atom": 1, "magnetic_order": "none"}, "notes_on_the_results": {"notes": ["With the transitions between bands, the lowest plasmon lies at 12.19 eV, where the mean ε₁ rises through zero and ε₂, with the free electrons' part, is 0.12.", "Up to 8 eV, the mean ε₂ of the transitions between bands has a local peak of 46 at 1.2 eV. It is already over 1 at 0.3 eV, the lowest energy that is looked at, so no onset is given. A clear window, in which it stays under 1 just above the plasmon, is looked for only where the plasmon lies under 5 eV.", "The absorption of a small sphere of it in water has no strong, clear peak between 0.5 and 5 eV, but rises to 57 μm² per μm³ by 5 eV. The sphere's plasmon needs ε₁ near −3.5 and a small ε₂."]}, "run_times": {"this_property": ["r²SCAN single point with independent-particle optics (20 atoms, 128 k-points, 64-point k-mesh for the optics, 283 bands, k·p interpolation between the k-points): 5.2 min on 4 vCPUs (AMD EPYC)."]}}